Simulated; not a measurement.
{"formula": "La2Y3Sn2", "space_group": "C2/m", "property": "magnetic ground state among collinear orders", "method": {"name": "r²SCAN", "program": "dft", "known_error": "On metals with no moment on V to Ni or in an f shell in our tests, it told rightly whether a magnet has a net moment or is an antiferromagnet in 4 of 7, gave moments to 7 of 18 that have no magnetic order, and made weak magnets' moments several times too large. Its competing phases and elements may have used any of our builds. Put on one zero, their energies agreed within 0.13 meV per atom in nine of ten, but about one magnetic run in fifty ended in another state."}, "notes": ["The moments are spins alone, and a site's is that within a sphere whose radius is about 0.4 of its atom's shortest bond.", "A label such as Y1 counts that element's sites, in the structure's order.", "The values with spin–orbit coupling rest on a further run, with no atom moved and the spins started along c. All the others leave it out.", "r²SCAN can give a metal moments that are too large, or that the real one lacks, and can choose the wrong order."], "caution": "Some of these results are doubtful; see the notes after them.", "values": {"magnetic_order": "antiferromagnetic", "kind_of_order_is_decided_in_this_method": true, "net_moment_μB_per_formula_unit": 0.0, "site_moments_μB": {"La": [0.05, -0.05], "Y1": [0.34, -0.34], "Y2": [0.26, -0.26], "Sn": [0.05, -0.05]}, "with_spin_orbit": {"sizes_of_spin_moments_μB": {"Y": 0.29}}, "without_it_on_the_same_k_points": {"sizes_of_spin_moments_μB": {"Y": 0.29}}, "list_of_orders": [{"order": "the ground state's order (spins opposed in none of the Y2–Y2 pairs at 3.64 Å, none of the Y1–Y2 pairs at 3.65 Å, all of the Y2–Y2 pairs at 3.68 Å, all of the Y1–Y1 pairs at 6.66 Å and none of the Y2–Y2 pairs at 7.30 Å)", "energy_meV_per_magnetic_atom": -38}, {"order": "spins opposed in none of the Y2–Y2 pairs at 3.64 Å, all at 3.68 Å, all of the La–Y2 pairs at 4.00 Å and all of the Y2–Y2 pairs at 7.30 Å (0.2 μB on La and 0.3 μB on only 2/3 of the Y)", "energy_meV_per_magnetic_atom": -33}, {"order": "another order (0.3 μB on only 1/3 of the Y)", "energy_meV_per_magnetic_atom": -19.3}, {"order": "parallel spins (0.2 μB on La and 0.2 μB on only 2/3 of the Y)", "energy_meV_per_magnetic_atom": 0}]}, "structure": {"cell": {"a": 12.574, "b": 4.48, "c": 8.966, "beta": 112.98}, "sites": [["La", "4i", 0.3532, 0, 0.197], ["Y", "2a", 0, 0, 0], ["Y", "4i", 0.1241, 0, 0.4428], ["Sn", "4i", 0.3402, 0, 0.785]], "relaxed_in": "r²SCAN", "starting_structure": "a calculated one from the Alexandria database"}, "ground_state": {"method": "r²SCAN", "program": "dft", "energy_above_hull_meV_per_atom": 45}, "notes_on_the_results": {"notes": ["By their coarse meshes of k-points, the list's energies can be several meV off.", "Spins are opposed in all of the Y2–Y2 pairs at 3.65 Å and in none of the Y1–Y2 pairs at 3.66 Å.", "This is the lowest state found from 27 collinear starts. The list's distances and energies, per Y, are from rougher runs with fewer k-points, on the structure relaxed from parallel spins. With the two compared states relaxed and with the full k-points, this state lies 16.6 meV per Y below parallel spins. The list leaves out further states, from −19.1 up."]}}